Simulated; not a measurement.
{"formula": "TiAl", "space_group": "P4/mmm", "property": "electric field gradients and quadrupole couplings", "method": {"name": "r²SCAN", "program": "dft", "known_error": "In our tests on 74 crystals, none a known magnet or with a U, 83 quadrupole couplings lay typically 10% from the measured ones, but small ones can be far off, and in four salts with nearly degenerate d orbitals Fe's Mössbauer splittings were mostly 1.6 to 3 times too large."}, "notes": ["The gradients are for atoms at rest. Vzz is the tensor's principal value of largest size. A coupling is the size of eQVzz/h, for the isotope's tabulated quadrupole moment Q (Stone, IAEA, INDC(NDS)-0833, 2021).", "The gradients are those of the magnetic state, whose order, uneven filling of the orbitals or slight distortion can give a site a gradient or an asymmetry that the structure's symmetry forbids. Where it makes a site's atoms differ, the largest is given. An NQR line leaves out the hyperfine field of that order, which would split it."], "caution": "Some of these results are doubtful; see the notes after them.", "structure": {"cell": {"a": 2.81, "c": 4.075}, "sites": [["Ti", "1a", 0, 0, 0], ["Al", "1d", 0.5, 0.5, 0.5]], "relaxed_in": "r²SCAN", "starting_structure": "a calculated one from the Materials Project"}, "values": {"sites": {"Ti": {"Vzz_1e21_V_per_m2": 2.66, "asymmetry": 0.0, "isotope": "49Ti", "quadrupole_coupling_size_MHz": 15.9, "highest_NQR_line_MHz": 3.4}, "Al": {"Vzz_1e21_V_per_m2": -2.43, "asymmetry": 0.0, "Vzz_axis": "along c", "isotope": "27Al", "quadrupole_coupling_size_MHz": 8.63, "highest_NQR_line_MHz": 2.59}}}, "ground_state": {"method": "r²SCAN", "program": "dft", "energy_above_hull_meV_per_atom": 0, "magnetic_order": "antiferromagnetic", "kind_of_order_is_decided_in_this_method": false}, "notes_on_the_results": {"notes": ["By Löwdin's projections, Al's p orbital along the axis of Vzz holds 1.00 electrons, and the two across it 0.77 each on average. These counts move charge from anions to cations, so they compare only between sites with like neighbours, and to about 0.03 electron. They can explain a change of tens of percent in a gradient, but no smaller one.", "At Ti, a coarser mesh of k-points may change the gradient by up to a quarter, or by 0.04 × 10²¹ V/m² where it is small.", "The remaining notes are on the crystal's structure and ground state.", "The magnetic order is undecided, since the lowest states are too close to rank with confidence. Only some starts reach its moments, and DFT often gives such a metal moments that the real one lacks, so this one's may not be real."]}, "run_times": {"this_property": ["r²SCAN single point with electric field gradients, 2 runs (4 atoms, spin-polarised): 10 s (6,615 k-points) and 22 s (16,000 k-points) on 16 vCPUs (AMD EPYC).", "r²SCAN single point (4 atoms, 3,200 k-points, spin-polarised): 23 s on 4 vCPUs (AMD EPYC).", "Together these used 10 vCPU-minutes."]}}